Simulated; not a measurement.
{"formula": "Pb4O(BO3)(PO4)", "space_group": "P2_1/c", "property": "point defect", "of": {"defect": "N on O's site", "site": ["O", "4e", 0.2098, 0.7202, 0.1639]}, "method": {"name": "r²SCAN supercell at one k-point, searched from several starting structures in PBEsol, corrected for its size, and set against HSE06's band edges", "program": "VASP 6.6.1, with our DFT code for the band edges and the permittivity, and pydefect 0.10.1 for the correction", "known_error": "Twenty-four acceptors' levels were 0.26 eV from measured ones on average, and mostly too deep; formation energies were 0.5 eV off for Schottky and Frenkel pairs, nearly all in halides, and a like calculation of neutral oxygen vacancies was 0.8 eV off."}, "notes": ["N₂ and O₂ are taken as no richer than at 1000 K and 1 bar, and all else is at 0 K.", "The remaining notes are on the crystal's structure and ground state.", "The gap in r²SCAN is typically 20 to 30% too narrow, by our tests.", "With spin–orbit coupling a gap in r²SCAN is usually too narrow, so it needn't be nearer the real one than the gap without."], "caution": "Some of these results are doubtful; see the notes after them.", "structure": {"cell": {"a": 10.202, "b": 7.029, "c": 13.004, "beta": 112.93}, "sites": [["Pb", "4e", 0.0465, 0.1966, 0.4247], ["Pb", "4e", 0.2594, 0.0086, 0.7938], ["Pb", "4e", 0.2724, 0.5085, 0.7688], ["Pb", "4e", 0.3662, 0.7278, 0.0674], ["B", "4e", 0.0398, 0.7396, 0.3585], ["P", "4e", 0.3974, 0.2503, 0.1031], ["O", "4e", 0.0251, 0.126, 0.5983], ["O", "4e", 0.0347, 0.0973, 0.2123], ["O", "4e", 0.1851, 0.7484, 0.8859], ["O", "4e", 0.2098, 0.7202, 0.1639], ["O", "4e", 0.2941, 0.0821, 0.0917], ["O", "4e", 0.3242, 0.1093, 0.5055], ["O", "4e", 0.4323, 0.1417, 0.7141], ["O", "4e", 0.4627, 0.6767, 0.4022]], "relaxed_in": "r²SCAN", "starting_structure": "a measured one from the Crystallography Open Database"}, "values": {"host_band_gap_eV": 3.91, "stable_charges": [3, 1, 0, -1], "further_charges_may_be_stable": true, "transition_levels": [{"charges": "+3/+1", "above_valence_band_eV": 0.86, "below_conduction_band_eV": 3.05}, {"charges": "+1/0", "above_valence_band_eV": 1.03, "below_conduction_band_eV": 2.88}, {"charges": "0/-1", "above_valence_band_eV": 1.24, "below_conduction_band_eV": 2.67}], "formation_energy_with_fermi_level_at_valence_band_top_eV": {"+3": 0.38, "+2": 1.69, "+1": 2.1, "0": 3.13, "-1": 4.37}, "formation_energy_with_fermi_level_in_mid_gap_eV": 2.42, "growth_for_these_energies": {"favours_the_defect": "most", "chemical_potentials_from_elements_at_0_K_eV": {"N": -1.03, "O": -2.56}, "in_equilibrium_with": ["N₂ gas at 1000 K and 1 bar", "elemental Pb", "solid Pb₂B₂O₅ from the Materials Project", "solid Pb₄O(PO₄)₂ from the Materials Project"]}, "unpaired_electrons": {"+3": 2, "+1": 0, "0": 1, "-1": 0}, "capture_of_a_carrier": {"charge_before": 3, "captures": "electron", "zero_phonon_line_eV": 2.61, "relaxation_energy_eV": 1.18, "mean_phonon_energy_meV": 76, "huang_rhys_factor": null, "classical_barrier_to_nonradiative_capture_eV": 0.43, "emission_peak_if_radiative_eV": 1.43, "emission_width_at_300_K_eV": 0.74}}, "ground_state": {"method": "r²SCAN", "program": "our DFT code", "energy_above_hull_meV_per_atom": 0, "magnetic_order": "none"}, "notes_on_the_results": {"notes": ["Charges from +3 to −3 were calculated, in a supercell of 112 atoms whose images lie 12.4 Å apart. There, at one mean-value k-point, away from Γ, VASP relaxed 27 defect structures with PBEsol, and then, with r²SCAN, the best at each charge that the defect held. A relaxation stops, often at its first step in the second functional, once it is predicted to gain under 4 meV more in the first or 8 meV in the second, and that gain is counted. One that runs out of steps may have up to 50 meV left. The size correction (after Kumagai and Oba) uses a static permittivity of 20 to 33 by axis. Of three sites it is on the one that is lowest at a charge of −1, by 0.00 and 0.03 eV in PBEsol. Its other charges were started only there, and on another site its levels may differ. Of the eight sites that O has, only three were calculated.", "Aligned by the mean electrostatic potential, HSE06's valence-band top lies 0.50 eV below r²SCAN's, and its conduction-band bottom 0.17 eV above r²SCAN's, whose gap is 3.24 eV with the supercell's settings. These values leave out spin–orbit coupling, which narrows the ground state's gap by 0.23 eV. Unless it is said below, a deep level stays put while those edges move, so its depth changes by that edge's shift.", "The level (+3/+1) takes more than one electron at once (negative U), and there the charge +2 lies 0.45 eV higher.", "At a charge of −1, it has 4 Pb at 2.24 to 2.30 Å, where O had 4 Pb at 2.24 to 2.42 Å. At a charge of 0, with one unpaired electron and 51% of the atoms' spin on one N, it has 4 Pb at 2.29 to 2.35 Å, where O had 4 Pb at 2.24 to 2.42 Å. At a charge of +1, it has 4 Pb at 2.13 to 2.40 Å, where O had 4 Pb at 2.24 to 2.42 Å. At a charge of −3, it has 4 Pb at 2.23 to 2.31 Å, where O had 4 Pb at 2.24 to 2.42 Å, and 2 Pb atoms have moved 0.8 to 0.9 Å off their sites. At a charge of +3, with two unpaired electrons and 62% of the atoms' spin on one N, it has 1 O at 1.29 Å, where O had 4 Pb at 2.24 to 2.42 Å (of which 4 Pb are now 2.61 to 4.18 Å away), and lies 1.7 Å off the site.", "At a charge of +3 the defect can capture an electron from the conduction-band bottom, which frees 2.61 eV. The atoms then move, by 6.8 amu^½ Å in mass-weighted distance, and give 1.18 eV to phonons, so the emission peaks at 1.43 eV. Of that relaxation, 0.32 eV is the correction for the cell's size, mostly for the ions' polarisation beyond it. The motion and its forces are only those within the cell. By the forces that set off that motion, the phonons' mean energy is 76 meV, and so the Huang–Rhys factor is 16. That makes the band 0.70 eV wide at half its height in the cold, and 0.74 eV at 300 K. The two states' parabolas cross 0.43 eV up, which is the classical barrier to capture without light. Any error in HSE06's gap passes into these energies. This capture is at the level (+3/+2), 1.30 eV above the valence-band top and 2.61 eV below the conduction-band bottom. That isn't among the levels above, since the state at a charge of +2 misses being stable by 0.45 eV where it comes nearest. In that state, with one unpaired electron and 65% of the atoms' spin on one N, it has 1 O at 1.40 Å and 1 Pb at 2.40 Å, where O had 4 Pb at 2.24 to 2.42 Å (of which 3 Pb are now 2.51 to 4.08 Å away), and lies 1.6 Å off the site, and one O atom has moved 0.8 Å towards the defect's site. Stiff modes rule the phonons' mean energy, and far softer ones the atoms' motion, so that Huang–Rhys factor can't be trusted. The electron is taken from its band's edge, though by this method it first traps itself in this crystal, by 0.60 eV, which would lower the zero-phonon line by as much. In our tests in GaN, this method's emission peaks were 0.15 to 0.9 eV too low.", "At a charge of −3, but for the move of the conduction-band bottom to HSE06's, electrons are bound hardly more deeply than in the perfect crystal, if at all, and may lie on the host. So that charge isn't counted. Whether a charge more negative than −1 is stable isn't known, since that turns on an energy that this method can't give.", "These numbers aren't settled, and are only for information. With the Fermi level at the valence-band top, the formation energy came out at 8.07 eV at a charge of −2 and 11.18 eV at −3. Counted from the valence-band top, the runs put the level (−1/−3) at 3.40 eV.", "The charge 0 is stable by only 0.11 eV, which is within this method's error, so it may not be stable at all. Each charge's spin was chosen at a k-point that splits degenerate levels, and in PBEsol unless another came close there, so a higher one may be the true one. Only the nearest neighbours are listed, so longer bonds may be left out. In such a compound of Pb, HSE06's gap may be too wide as well as too narrow, and the levels' depths err with it. The edges' error also passes into the formation energies of charged states, and of those with a shallow or localised carrier.", "The remaining notes are on the crystal's structure and ground state.", "The ground state's band edges weren't searched for again with spin–orbit coupling, so its gap with that may be too wide."]}, "run_times": {"this_property": ["Our DFT code, r²SCAN single point (56 atoms, 12 k-points): 13 s on 16 vCPUs (Intel Xeon).", "Our DFT code, HSE06 single point with band energies (56 atoms, 9 k-points, bands at 1 k-point): 5.0 min on 32 vCPUs (Intel Xeon).", "Our DFT code, r²SCAN single point with band energies (56 atoms, 24 k-points, bands at 4 k-points): 12 s on 16 vCPUs (AMD EPYC).", "Our DFT code, r²SCAN DFPT Γ-point phonons, permittivity and Born charges with their ground state (56 atoms, 12 k-points, further k-points of its own for the field's response): 3.5 min on 16 vCPUs (AMD EPYC).", "pydefect, finite-size charge corrections, 41 runs: 2 to 4 s each on 4 vCPUs, summing to 95 s.", "Its runs, timed or not, include those on the perfect crystal, and any on an element, but not those behind its hull of competing phases."]}}